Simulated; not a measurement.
{"formula": "BaIn2Se4", "space_group": "Fddd", "property": "spin–orbit splittings at the band edges", "method": {"name": "r²SCAN with spin–orbit coupling", "program": "dft", "known_error": "In our tests on 11 semiconductors with no atom heavier than tellurium, r²SCAN's split-off energies were typically 5% under the measured ones (in Carrier and Wei, arXiv:cond-mat/0403409), while its gaps are usually too narrow, and its spin splittings have had only one test against measurement (Sakano et al., arXiv:1205.3005)."}, "notes": ["The bands, and so the gap, were made self-consistent with spin–orbit coupling, with no atom moved.", "The crystal has an inversion, which with time reversal keeps every level twofold, so no band's spins are split.", "The remaining notes are on the crystal's structure and ground state.", "The gap in r²SCAN+rVV10 is typically 20 to 30% too narrow, by our tests."], "caution": "Some of these results are doubtful; see the notes after them.", "values": {"r²SCAN_gap_without_the_coupling_eV": 2.27, "r²SCAN_gap_with_the_coupling_eV": 2.14, "valence_top_at": "Γ", "conduction_bottom_at": "Γ", "valence_spin_splitting_meV": 0, "valence_spin_splitting_coefficient_α_eV_Å": 0, "conduction_spin_splitting_meV": 0, "conduction_spin_splitting_coefficient_α_eV_Å": 0}, "measured": ["Measured: band gap 2.62 eV (single crystal, 11 K, optical energy gap)."], "structure": {"origin_choice": 2, "cell": {"a": 13.639, "b": 22.529, "c": 22.768}, "sites": [["Ba", "8a", 0.125, 0.125, 0.125], ["Ba", "8b", 0.125, 0.125, 0.625], ["Ba", "16g", 0.125, 0.125, 0.3726], ["In", "32h", 0.0868, 0.3043, 0.2498], ["In", "32h", 0.1245, 0.2613, 0.7507], ["Se", "32h", 0.001, 0.25, 0.3372], ["Se", "32h", 0.0014, 0.2504, 0.6633], ["Se", "32h", 0.0043, 0.0927, 0.2488], ["Se", "32h", 0.0166, 0.0853, 0.7512]], "relaxed_in": "r²SCAN+rVV10", "starting_structure": "a calculated one from the Materials Project"}, "ground_state": {"method": "r²SCAN+rVV10", "program": "dft", "energy_above_hull_meV_per_atom": 0, "magnetic_order": "none"}, "notes_on_the_results": {"notes": ["Without the coupling, the valence edge at Γ has three levels within 74 meV. With it, the second pair of levels there lies 47 meV lower than the first, and the third 277 meV lower. The closest fit to one threefold level has a split-off energy of 245 meV. That doesn't count as a value, since without the coupling another level lies only 112 meV beyond them, and may be among those pairs.", "Without the coupling, the conduction edge isn't a threefold level that lies clear of the other bands, so it gets no split-off energy."]}, "run_times": {"this_property": ["r²SCAN single point, 2 runs (56 atoms): 13 s (9 k-points) and 30 s (3×3×3 k-mesh) on 16 vCPUs (AMD EPYC).", "r²SCAN single point with band energies, 2 runs (56 atoms, 9 k-points): 22 s (bands at 4 k-points) and 33 s (bands at 12 k-points) on 16 vCPUs (AMD EPYC).", "r²SCAN+SOC single point with band energies (56 atoms, 9 k-points, with a search for the band edges over many further k-points): 3.5 min on 16 vCPUs (AMD EPYC).", "Together these used 82 vCPU-minutes."]}}